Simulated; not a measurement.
{"formula": "Sb8S9", "space_group": "R-3m", "property": "band gap", "method": {"name": "HSE06, without phonons or spin–orbit coupling, but for the values that name the coupling", "program": "dft", "known_error": "In our tests HSE06 closed several narrow gaps, of up to 0.3 eV, and an optical one of 0.75 eV. A zero can also be false where the real crystal has a lower symmetry."}, "notes": ["The calculation keeps the crystal's symmetry, so it could miss a gap that needs orbitals or charges to order, or atoms to pair."], "caution": "The crystal's structure or ground state is in some doubt; see the notes after the results.", "values": {"band_gap_eV": 0.0, "band_gap_with_spin_orbit_eV": 0.0}, "structure": {"cell": {"a": 3.933, "c": 96.807}, "sites": [["Sb", "6c", 0, 0, 0.1132], ["Sb", "6c", 0, 0, 0.1754], ["Sb", "6c", 0, 0, 0.3518], ["Sb", "6c", 0, 0, 0.4096], ["S", "3a", 0, 0, 0], ["S", "6c", 0, 0, 0.0619], ["S", "6c", 0, 0, 0.2384], ["S", "6c", 0, 0, 0.3003], ["S", "6c", 0, 0, 0.4612]], "relaxed_in": "r²SCAN+rVV10", "starting_structure": "a guess, made by putting other elements into another crystal's structure, and relaxing or resizing it with learned potentials"}, "ground_state": {"method": "r²SCAN+rVV10", "program": "dft", "energy_above_hull_meV_per_atom": 79, "band_gap_eV": 0.0, "band_gap_with_spin_orbit_eV": 0.0, "magnetic_order": "none"}, "notes_on_the_results": {"notes": ["The bands touch, cross or nearly do, so any gap is under 0.05 eV.", "The band edges aren't followed once the gap has closed, so how far the bands overlap or have crossed is unknown.", "When HSE06 is made self-consistent with spin–orbit coupling, any gap is still under 0.05 eV.", "The remaining notes are on the crystal's structure and ground state.", "The crystal's relaxation moved far from the starting structure.", "Another structure of this formula, one built by analogy with a form of As₈S₉, in space group P2/c, made of separate Sb₄S₄ and Sb₄S₅ groups, lies 40 meV per atom below the crystal.", "The ground state's bands, in r²SCAN+rVV10, touch or overlap only slightly, and that functional can close a real gap."]}, "run_times": {"this_property": ["HSE06 single point with band energies (17 atoms, 49 k-points, bands at 5 k-points): 2.9 min on 16 vCPUs (AMD EPYC).", "HSE06+SOC single point with band energies (17 atoms, 49 k-points, bands at 3 k-points): 6.7 min on 16 vCPUs (AMD EPYC).", "Together these used 2.6 vCPU-hours."]}}